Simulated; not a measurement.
{"material": "W(110) on TaN-ended TaN(0001) (ε-TaN structure)", "family": "metal films on conducting carbides and nitrides", "design": {"metal": "W(110)", "substrate": "epsilon-TaN(0001):TaN"}, "interface": "W(110) on TaN-ended TaN(0001) (ε-TaN structure)", "metal_structure": "bcc", "model": "A clean film on a clean face, at 0 K. It is strained to a common cell with at least six of its atoms to a layer, and never to a smaller one or a multiple of that, even where the two lattices match, so it usually meets the face at many different sites. The work of adhesion is the work to part them, or twice the metal's surface energy if that is less. The contact angle follows from it by the Young–Dupré equation.", "method": "r²SCAN+rVV10 with PAW at 450 eV, in the DFT code. The learned potential PET-MAD searched for the face's reconstruction and the film's placing, and DFT relaxed the lowest that it found, with the ceramic's lower half held and the film's outer layers rigid. There is no dipole correction. Each material's crystal and surface energy, and an insulator's band edges, were calculated once beforehand, and aren't among this design's timed runs.", "check_against_measurements": {"summary": "The work of adhesion was compared with published wetting, mostly read at second hand (Samsonov 1980, Xiao 1996, Nicholas 1998, Frage 2002, and others). Nearly all is of liquid drops, whose works were divided by 0.78, the median ratio of the liquids' measured tensions to the calculated surface energies. Only six pairs on these crystals were scored, too few for a verdict. Changes between Ag, Cu, Co and Ni on TiN were 0.89 J/m² off, against 1.68 for predicting none. The one change of substrate was 2.7 J/m² off, against a single doubtful angle for Co on ZrN, so the least change is supported only for a change of metal. On TiN and TiC, Ag, Cu, Co and Sn came out 0.5 to 1.2 J/m² too high. Pairs that reacted in the laboratory or were disputed were left out, though some are allowed here, such as Co on TiC. The angle was not scored, and the height is unchecked. Those six are all on the rock salt structure. Two that were found later, Cu on Mo₂C and Ag on Ti₂SnC, were missed by 0.1 and 0.2 J/m². The second was calculated to wet fully, so its value is just twice silver's surface energy. The other structures are unchecked, as are films of Sb, Bi and compounds.", "properties": {"work of adhesion": {"bar": "missed, with an error in a change of 1.30 J/m² where at most 0.45 was allowed, on 4 independent changes where 8 were needed", "least_change_taken_as_resolved": "1.5 J/m²"}}}, "warnings": ["This face's ending names its highest atoms, or an ionic crystal's highest cation, which needn't make up its whole outer plane."], "work_of_adhesion_J_per_m2": 4.01, "work_to_part_J_per_m2": 4.01, "work_to_part_before_sides_relax_J_per_m2": 5.02, "work_to_part_by_PET_MAD_J_per_m2": 3.24, "given_back_as_sides_relax_J_per_m2": {"film": 0.23, "ceramic": 0.78}, "contact_angle_degrees": 89, "metal_surface_energy_J_per_m2": 3.91, "ceramic_surface_energy_mean_of_both_faces_J_per_m2": 3.96, "first_layer_above_highest_ceramic_atom_angstrom": 1.89, "first_layer_to_nearest_ceramic_atom": {"W–Ta": {"least_angstrom": 2.58, "mean_angstrom": 2.88, "film_atoms": 10, "film_atoms_near_the_least": 6, "near_means_within_angstrom": 0.35}, "W–N": {"least_angstrom": 2.04, "mean_angstrom": 2.17, "film_atoms": 10, "film_atoms_near_the_least": 10, "near_means_within_angstrom": 0.35}}, "in_the_top_angstrom_of_a_cell_of_the_bare_face": "1 Ta and 3 N", "area_angstrom2": 70.0, "film_principal_strains": [0.0052, -0.0151], "angle_as_laid_between_film_shortest_in_plane_bond_and_face_shortest_repeat_degrees": 19.1, "k_mesh": [5, 2, 1], "crystals": ["TaN is indexed in P-62m, with a = 5.189 Å, c = 2.904 Å, as DFT relaxed it. It started from the Crystallography Open Database's entry 2106407, which PET-MAD relaxed first."], "structure_relaxed_by_PET_MAD": {"cell_angstrom": [[5.189, 0.0, 0.0], [-2.594, 13.481, 0.0], [0.0, 0.0, 26.97]], "elements": ["Ta", "Ta", "Ta", "N", "N", "N", "N", "N", "N", "N", "N", "N", "Ta", "Ta", "Ta", "Ta", "Ta", "Ta", "Ta", "Ta", "Ta", "N", "N", "N", "N", "N", "N", "N", "N", "N", "Ta", "Ta", "Ta", "Ta", "Ta", "Ta", "Ta", "Ta", "Ta", "N", "N", "N", "N", "N", "N", "N", "N", "N", "Ta", "Ta", "Ta", "Ta", "Ta", "Ta", "W", "W", "W", "W", "W", "W", "W", "W", "W", "W", "W", "W", "W", "W", "W", "W", "W", "W", "W", "W", "W", "W", "W", "W", "W", "W", "W", "W", "W", "W", "W", "W", "W", "W", "W", "W", "W", "W", "W", "W"], "positions_angstrom": [[0.065, 8.991, 12.516], [5.202, 0.11, 12.52], [2.513, 4.361, 12.561], [2.055, 9.04, 12.649], [1.988, -0.037, 12.658], [-0.646, 4.496, 12.857], [1.634, 6.15, 12.809], [-0.889, 10.712, 12.656], [4.058, 1.753, 12.677], [-0.995, 7.273, 12.875], [1.699, 11.844, 12.655], [1.444, 2.645, 12.657], [-0.02, 5.981, 11.409], [2.66, 10.513, 11.303], [2.537, 1.486, 11.29], [2.617, 7.476, 11.372], [0.052, 11.999, 11.303], [-0.089, 3.008, 11.322], [0.017, 8.965, 9.758], [-0.002, 0.022, 9.726], [2.578, 4.49, 9.778], [2.049, 8.985, 9.825], [2.023, -0.011, 9.789], [-0.588, 4.516, 9.822], [1.578, 6.244, 9.856], [-0.979, 10.734, 9.8], [4.147, 1.766, 9.793], [-1.014, 7.22, 9.84], [1.612, 11.74, 9.796], [1.544, 2.74, 9.8], [-0.0, 5.992, 8.369], [2.594, 10.486, 8.369], [2.594, 1.498, 8.369], [2.594, 7.49, 8.369], [-0.0, 11.984, 8.369], [0.0, 2.996, 8.369], [-0.0, 8.988, 6.877], [-0.0, 0.001, 6.877], [2.594, 4.494, 6.877], [2.028, 8.988, 6.921], [2.028, 0.001, 6.921], [-0.566, 4.495, 6.921], [1.58, 6.251, 6.923], [-1.014, 10.745, 6.923], [4.174, 1.757, 6.923], [-1.015, 7.231, 6.92], [1.58, 11.725, 6.92], [1.58, 2.737, 6.92], [0.0, 5.993, 5.5], [2.595, 10.487, 5.5], [2.595, 1.499, 5.5], [2.592, 7.49, 5.5], [-0.002, 11.984, 5.5], [-0.002, 2.997, 5.5], [1.791, 12.02, 14.755], [4.574, 10.704, 14.736], [1.379, 14.786, 14.747], [4.233, 13.396, 14.756], [0.931, 17.459, 14.881], [3.787, 16.103, 14.692], [0.228, 20.156, 14.592], [3.157, 18.783, 14.613], [-0.389, 22.809, 14.681], [2.482, 21.466, 14.896], [3.237, 11.38, 16.994], [0.901, 10.032, 16.999], [2.751, 14.085, 16.993], [0.405, 12.728, 17.001], [2.258, 16.776, 17.015], [-0.099, 15.432, 16.992], [1.707, 19.465, 16.98], [-0.625, 18.142, 16.976], [1.144, 22.169, 17.007], [-1.155, 20.804, 16.977], [1.831, 12.056, 19.234], [4.685, 10.707, 19.234], [1.312, 14.752, 19.234], [4.166, 13.404, 19.234], [0.793, 17.448, 19.234], [3.647, 16.1, 19.234], [0.274, 20.144, 19.234], [3.128, 18.796, 19.234], [-0.245, 22.841, 19.234], [2.609, 21.493, 19.234], [3.258, 11.382, 21.47], [0.923, 10.033, 21.47], [2.739, 14.078, 21.47], [0.404, 12.73, 21.47], [2.22, 16.774, 21.47], [-0.115, 15.426, 21.47], [1.701, 19.47, 21.47], [-0.634, 18.122, 21.47], [1.182, 22.167, 21.47], [-1.153, 20.818, 21.47]]}, "structure_relaxed_by_DFT": {"cell_angstrom": [[5.189, 0.0, 0.0], [-2.594, 13.481, 0.0], [0.0, 0.0, 26.97]], "elements": ["Ta", "Ta", "Ta", "N", "N", "N", "N", "N", "N", "N", "N", "N", "Ta", "Ta", "Ta", "Ta", "Ta", "Ta", "Ta", "Ta", "Ta", "N", "N", "N", "N", "N", "N", "N", "N", "N", "Ta", "Ta", "Ta", "Ta", "Ta", "Ta", "Ta", "Ta", "Ta", "N", "N", "N", "N", "N", "N", "N", "N", "N", "Ta", "Ta", "Ta", "Ta", "Ta", "Ta", "W", "W", "W", "W", "W", "W", "W", "W", "W", "W", "W", "W", "W", "W", "W", "W", "W", "W", "W", "W", "W", "W", "W", "W", "W", "W", "W", "W", "W", "W", "W", "W", "W", "W", "W", "W", "W", "W", "W", "W"], "positions_angstrom": [[0.055, 8.994, 12.471], [5.193, 0.064, 12.454], [2.535, 4.428, 12.522], [2.06, 9.031, 12.629], [1.974, -0.013, 12.626], [-0.635, 4.48, 12.795], [1.614, 6.198, 12.797], [-0.9, 10.722, 12.63], [4.111, 1.728, 12.635], [-0.967, 7.274, 12.815], [1.662, 11.804, 12.627], [1.496, 2.688, 12.618], [-0.013, 5.996, 11.392], [2.657, 10.509, 11.31], [2.559, 1.492, 11.294], [2.61, 7.474, 11.359], [0.042, 12.007, 11.309], [-0.072, 3.01, 11.316], [0.012, 8.968, 9.738], [-0.002, 0.01, 9.713], [2.58, 4.499, 9.758], [2.05, 8.983, 9.823], [2.029, -0.004, 9.792], [-0.575, 4.511, 9.824], [1.571, 6.257, 9.839], [-0.988, 10.74, 9.801], [4.154, 1.77, 9.793], [-1.019, 7.214, 9.833], [1.599, 11.726, 9.801], [1.555, 2.738, 9.803], [0.0, 5.992, 8.369], [2.594, 10.486, 8.369], [2.594, 1.498, 8.369], [2.594, 7.49, 8.369], [0.0, 11.984, 8.369], [0.0, 2.996, 8.369], [-0.0, 8.988, 6.877], [-0.0, 0.001, 6.877], [2.594, 4.494, 6.877], [2.028, 8.988, 6.921], [2.028, 0.001, 6.921], [-0.566, 4.495, 6.921], [1.58, 6.251, 6.923], [-1.014, 10.745, 6.923], [4.174, 1.757, 6.923], [-1.015, 7.231, 6.92], [1.58, 11.725, 6.92], [1.58, 2.737, 6.92], [0.0, 5.993, 5.5], [2.595, 10.487, 5.5], [2.595, 1.499, 5.5], [2.592, 7.49, 5.5], [-0.002, 11.984, 5.5], [-0.002, 2.997, 5.5], [1.787, 12.024, 14.722], [4.576, 10.728, 14.698], [1.393, 14.789, 14.711], [4.258, 13.414, 14.71], [0.961, 17.452, 14.849], [3.789, 16.123, 14.632], [0.229, 20.184, 14.582], [3.173, 18.789, 14.605], [-0.353, 22.833, 14.649], [2.501, 21.48, 14.874], [3.254, 11.39, 16.944], [0.912, 10.042, 16.949], [2.761, 14.091, 16.934], [0.41, 12.739, 16.953], [2.267, 16.775, 16.973], [-0.09, 15.434, 16.942], [1.717, 19.462, 16.929], [-0.619, 18.153, 16.913], [1.156, 22.179, 16.953], [-1.141, 20.807, 16.932], [1.841, 12.065, 19.183], [4.695, 10.716, 19.183], [1.322, 14.761, 19.183], [4.176, 13.413, 19.183], [0.803, 17.457, 19.183], [3.657, 16.109, 19.183], [0.284, 20.153, 19.183], [3.138, 18.805, 19.183], [-0.235, 22.85, 19.183], [2.619, 21.502, 19.183], [3.268, 11.39, 21.419], [0.933, 10.042, 21.419], [2.749, 14.087, 21.419], [0.414, 12.739, 21.419], [2.23, 16.783, 21.419], [-0.105, 15.435, 21.419], [1.711, 19.479, 21.419], [-0.624, 18.131, 21.419], [1.192, 22.176, 21.419], [-1.143, 20.828, 21.419]]}, "notes_on_the_results": {"warnings": ["The ceramic's top, from which the height is taken, is at its highest N, and 0.24 Å above the bare face's. Of the atoms in its outer 1 Å, 3 of 9 N have risen by 0.23 to 0.25 Å and 2 of 3 Ta have sunk by 0.10 to 0.12 Å. The rest have kept their heights within 0.1 Å."]}, "run_times": ["search of a film's placings with PET-MAD (94 atoms): 62 s on 16 vCPUs (AMD EPYC).", "r²SCAN+rVV10 relaxation of a slab, 5 runs (40 to 94 atoms): 46 to 299 s each on 16 vCPUs (AMD EPYC, Intel Xeon)."]}